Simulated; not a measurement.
{"formula": "Ir2HfGa", "space_group": "P4/mmm", "property": "Mössbauer parameters", "of": {"nucleus": "193Ir"}, "method": {"name": "r²SCAN", "program": "dft", "known_error": "These runs use's own PAW data, which differ from the ground state's."}, "notes": ["Spin–orbit coupling is left out, which can move the gradients at and beside Ir and Hf. In our tests it moved some heavy elements' by next to nothing, and Bi's in Bi₂Se₃ by over half.", "Where the asymmetry is near 1, the signs and Vzz's axis say little."], "caution": "The crystal's structure or ground state is in some doubt; see the notes after the results.", "values": {"sites": {"Ir": {"isomer_shift_mm_per_s": 0.22, "quadrupole_splitting_mm_per_s": 2.97, "Vzz_1e21_V_per_m2": 17.3, "asymmetry": 0.84, "Vzz_axis": "along c"}}}, "structure": {"cell": {"a": 4.184, "c": 3.563}, "sites": [["Ir", "2e", 0, 0.5, 0.5], ["Hf", "1a", 0, 0, 0], ["Ga", "1c", 0.5, 0.5, 0]], "relaxed_in": "r²SCAN", "starting_structure": "a calculated one from the Open Quantum Materials Database"}, "ground_state": {"method": "r²SCAN", "program": "dft", "energy_above_hull_meV_per_atom": 63, "magnetic_order": "none"}, "notes_on_the_results": {"notes": ["The parameters are for atoms at rest. Velocities are for the γ ray of 73 keV. The splitting has the sign of eQVzz, for the ground level's tabulated quadrupole moment Q of +751 mb (Stone, IAEA, INDC(NDS)-0833, 2021).", "By Löwdin's projections in the DFT code, Ir's d orbitals hold 8.02 electrons, and dxy + dx²−y² − (dxz + dyz)/2 − dz² is −0.10, with z along the axis of Vzz. These counts move charge from anions to cations, so they compare only between sites with like neighbours, and to about 0.03 electron. A positive imbalance makes Vzz more positive, but uneven p orbitals, which aren't counted, often outweigh it.", "The isomer shift is against Ir metal, from the density at the nucleus by a straight line that is fitted to the measured shifts of 7 sites. So few sites make the known error itself unsure, and five of them are complex ions, which we calculated in salts of our own choice.", "The remaining notes are on the crystal's structure and ground state.", "The crystal lies 63 meV per atom above another structure of this formula, one from OQMD in space group I4/mmm."]}, "run_times": {"this_property": ["r²SCAN single point with electric field gradients (4 atoms, 15,884 k-points): 89 s on 4 vCPUs (Intel Xeon).", "r²SCAN single point with electric field gradients on a coarser k-mesh as a check (4 atoms, 6,300 k-points): 67 s on 4 vCPUs (Intel Xeon).", "r²SCAN single point (4 atoms, 3,146 k-points): 32 s on 4 vCPUs (Intel Xeon).", "Together these used 13 vCPU-minutes."]}}